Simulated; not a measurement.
{"formula": "TlSc(SO4)2", "space_group": "C2/m", "property": "band gap", "method": {"name": "HSE06, without phonons or spin–orbit coupling, but for the values that name the coupling", "program": "dft"}, "notes": ["The change that spin–orbit coupling makes to the gap is from HSE06 made self-consistent with it.", "Coordinates of k are in the reciprocal axes of the conventional cell."], "values": {"band_gap_eV": 6.35, "gap_type": "indirect", "valence_top_at": "zone-boundary point k = (0.5, 0.5, −0.5)", "conduction_bottom_at": "zone-boundary point k = (1, 0, −0.5)", "least_direct_gap_eV": 6.46, "least_direct_gap_at": "zone-boundary point k = (0, 0, 0.5)", "band_gap_with_spin_orbit_eV": 6.33, "least_direct_gap_with_spin_orbit_eV": 6.45}, "structure": {"cell": {"a": 8.592, "b": 5.308, "c": 8.243, "beta": 94.19}, "sites": [["Tl", "2a", 0, 0, 0], ["Sc", "2c", 0, 0, 0.5], ["S", "4i", 0.3654, 0, 0.7047], ["O", "4i", 0.2317, 0, 0.5808], ["O", "4i", 0.3176, 0, 0.8697], ["O", "8j", 0.0378, 0.2733, 0.3234]], "relaxed_in": "r²SCAN", "starting_structure": "a guess, made by putting other elements into another crystal's structure, and relaxing or resizing it with learned potentials"}, "ground_state": {"method": "r²SCAN", "program": "dft", "energy_above_hull_meV_per_atom": 0, "band_gap_eV": 5.04, "band_gap_with_spin_orbit_eV": 5.04, "magnetic_order": "none"}, "notes_on_the_results": {"on_the_method": {"known_error": "In our tests on 19 crystals other than halides to which it gave over 6 eV, HSE06 missed the measured gap, mostly an edge of absorption, by 0.65 eV on average, and was usually too narrow."}}, "run_times": {"this_property": ["HSE06 single point with band energies, 2 runs (12 atoms): 6 s (24 k-points, bands at 1 k-point) and 12 s (30 k-points, bands at 6 k-points) on 16 vCPUs (Intel Xeon).", "HSE06+SOC single point with band energies (12 atoms, 24 k-points, bands at 1 k-point): 61 s on 16 vCPUs (Intel Xeon).", "Together these used 21 vCPU-minutes."]}}